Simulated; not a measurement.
{"formula": "Zr4SbN2S", "space_group": "P-6m2", "property": "orbital make-up of the electronic states", "method": {"name": "r²SCAN, with Löwdin's projections of the states", "program": "our DFT code", "known_error": "In our tests on 61 crystals, our DFT code and VASP agreed within 0.05 eV on a centre and 1 point on a share nine times in ten, but another choice of orbitals often changes a share by 10 to 60% of itself, and typically moves a centre by 0.1 eV, or by 0.3 for an early metal's d and 0.7 for a metal's p."}, "notes": ["Our DFT code projects the states on free atoms' orbitals, made orthogonal by Löwdin's method, and our own script averages over energy, so counts and shares are approximate.", "A shell's centre is the mean energy of the middle 80% of its filled states, over all its element's atoms, and its marks are the means around their 10% and 90% points. Its count includes its share of the bonds, so a formally empty shell has one too.", "What a shell has below the lowest energy that is counted, as in the 2s bands of N, O and F, is left out, so its count can be short.", "Energies are from the Fermi level, and states are counted down to −12 eV, or −17 for Sb 5s. A shell may have gaps between its marks, so its centre is a mean and needn't be a level. Weight in a distant band can pull a mark far out, and the centre too.", "Densities of states are of both spins, and are converged to about 5%, except beside narrow peaks and in dips. Those at the Fermi level are averaged over about 0.1 eV, so beside a steep edge they take in its tail.", "The rest of the states lies in shells that aren't named, such as most elements' outer s, or in no orbital, as between the atoms. Most metals' empty p shells aren't projected on, so their neighbours' counts and shares take in part of that weight.", "These states are calculated without spin–orbit coupling, which would split Sb 5p."], "values": {"filled_shells": {"Zr 4d": {"electrons_per_atom": 2.8, "centre_eV": -3.25, "lower_mark_eV": -6.4, "upper_mark_eV": -0.4}, "Sb 5s": {"electrons_per_atom": 1.5, "centre_eV": -10.05, "lower_mark_eV": -11.6, "upper_mark_eV": -6.8}, "Sb 5p": {"electrons_per_atom": 3.6, "centre_eV": -3.39, "lower_mark_eV": -6.1, "upper_mark_eV": -0.8}, "N 2p": {"electrons_per_atom": 4.1, "centre_eV": -5.35, "lower_mark_eV": -6.4, "upper_mark_eV": -4.3}, "S 3p": {"electrons_per_atom": 4.6, "centre_eV": -5.51, "lower_mark_eV": -7.1, "upper_mark_eV": -3.8}}, "states_at_the_fermi_level_per_eV_per_atom": 0.31, "mean_states_per_eV_per_atom_in_ranges_from_the_fermi_level": {"−1.5 to 0 eV": 0.37, "−0.3 to 0 eV": 0.44, "0 to 0.3 eV": 0.27, "0 to 1.5 eV": 0.49}, "shares_at_the_fermi_level_percent": {"Zr 4d": 87, "N 2p": 4, "Sb 5p": 2, "S 3p": 2, "the rest": 4}, "states_at_the_fermi_level_per_eV_per_atom_of_its_element": {"Zr 4d": 0.54, "Sb 5s": 0.008, "Sb 5p": 0.057, "N 2p": 0.054, "S 3p": 0.049}}, "structure": {"cell": {"a": 3.447, "c": 12.599}, "sites": [["Zr", "2g", 0, 0, 0.3565], ["Zr", "2h", "1/3", "2/3", 0.1735], ["Sb", "1a", 0, 0, 0], ["N", "2i", "2/3", "1/3", 0.2656], ["S", "1d", "1/3", "2/3", 0.5]], "relaxed_in": "r²SCAN", "starting_structure": "a calculated one from the Open Quantum Materials Database"}, "ground_state": {"method": "r²SCAN", "program": "our DFT code", "energy_above_hull_meV_per_atom": 110, "magnetic_order": "none"}, "notes_on_the_results": {"notes": ["Within 1.5 eV of the Fermi level the density of states, per eV and atom and averaged over about 0.1 eV, is highest (0.80) at the upper end of that range. Within 1.5 eV of the Fermi level it is lowest (0.26) at +0.15 eV."]}, "run_times": {"this_property": ["Our DFT code, r²SCAN single point with density of states (8 atoms, 432 k-points, 2,904-point k-mesh for the density of states): 51 s on 4 vCPUs (AMD EPYC)."]}}